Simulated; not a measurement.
{"material": "amorphous Sn₃₉Zn₃₉Ga₂₂ oxide", "nominal_atomic_percent": {"Ga": 8.8, "O": 60.0, "Sn": 15.6, "Zn": 15.6}, "how_its_cells_were_made": "The learned potential PET-MAD-S 1.6 cooled 6 melts of about 102 atoms (starting temperature 3200 to 3800 K) at 70 to 83 K/ps, with its pressure corrected to DFT's, to 45% of their starting temperature, and then to 300 K in a few ps. VASP, in r²SCAN+rVV10 without spin, then relaxed each glass's atoms and volume at 0 K. Springs kept the hot anions from pairing. So fast a quench leaves more disorder than a real glass has, and the composition may really crystallise or unmix.", "cell": "Number 1 of 6. One cell's values scatter about the glass's.", "atoms_in_the_cell": {"Ga": 8, "O": 60, "Sn": 16, "Zn": 16}, "structure": {"method": "A learned potential's quench, last relaxed in r²SCAN+rVV10 by our DFT code.", "cubic_cell_side_angstrom": 10.676, "positions_angstrom": {"Ga": [[1.66, 7.03, 6.39], [1.59, 9.08, 9.08], [1.17, 4.5, 1.9], [8.72, 0.38, 6.52], [9.86, 7.82, 7.86], [5.01, 1.31, 2.48], [3.79, 10.4, 10.58], [2.2, 1.89, 1.79]], "O": [[3.98, 4.68, 5.35], [10.32, 5.93, 7.95], [4.01, 0.73, 9.12], [3.12, 8.25, 8.33], [7.56, 1.66, 7.25], [9.14, 10.27, 1.01], [5.84, 9.91, 7.12], [9.76, 0.93, 3.27], [1.1, 0.18, 8.49], [7.15, 3.05, 4.17], [0.24, 4.57, 0.21], [5.87, 7.6, 9.24], [0.47, 6.15, 5.32], [2.07, 2.52, 5.95], [7.89, 5.63, 4.8], [4.97, 6.74, 7.04], [1.85, 3.38, 8.76], [8.07, 4.94, 9.95], [10.12, 5.16, 2.75], [6.94, 10.58, 9.53], [10.02, 3.23, 7.9], [8.04, 7.28, 7.55], [6.84, 8.64, 2.38], [8.6, 3.02, 1.73], [3.06, 7.68, 5.31], [3.62, 0.79, 1.43], [2.44, 6.31, 10.18], [4.83, 2.3, 6.85], [6.36, 7.78, 5.05], [9.93, 3.32, 5.12], [8.91, 9.64, 7.69], [0.83, 8.87, 4.06], [5.34, 3.09, 1.55], [9.31, 1.97, 9.99], [7.68, 6.01, 1.69], [3.27, 8.0, 2.71], [5.4, 5.87, 3.25], [7.88, 10.56, 4.93], [0.96, 1.36, 0.42], [1.99, 0.79, 3.58], [4.28, 4.45, 8.73], [1.99, 5.77, 3.02], [4.59, 2.24, 3.96], [2.32, 9.33, 0.08], [5.21, 9.42, 0.53], [3.04, 10.27, 5.91], [8.01, 8.19, 10.41], [0.05, 8.14, 9.48], [9.11, 7.93, 3.71], [2.29, 5.67, 7.5], [7.18, 4.39, 7.15], [4.7, 10.14, 3.72], [6.76, 0.82, 1.95], [10.44, 0.56, 5.81], [6.51, 2.62, 9.54], [4.99, 5.87, 0.13], [0.73, 8.47, 7.01], [0.73, 2.8, 2.65], [0.38, 7.5, 1.56], [2.69, 3.6, 1.23]], "Sn": [[6.87, 6.44, 10.6], [9.83, 1.49, 1.3], [7.17, 9.86, 0.78], [0.18, 6.94, 3.47], [3.64, 6.19, 4.07], [2.7, 9.55, 4.01], [7.15, 8.91, 8.42], [6.77, 6.22, 6.39], [5.75, 1.13, 8.33], [0.56, 1.99, 4.55], [7.33, 7.0, 3.42], [8.17, 3.35, 8.65], [3.27, 3.82, 7.08], [0.49, 1.95, 9.13], [4.11, 6.49, 8.93], [1.05, 5.26, 9.21]], "Zn": [[6.51, 2.96, 5.95], [2.22, 7.59, 1.01], [4.25, 4.04, 0.17], [6.98, 2.66, 0.75], [1.24, 10.35, 6.63], [9.15, 4.85, 1.0], [4.94, 8.71, 2.28], [5.49, 3.9, 3.37], [9.69, 9.76, 3.95], [7.82, 1.35, 3.61], [8.78, 4.11, 3.78], [10.26, 4.68, 6.4], [4.2, 8.75, 6.81], [6.16, 9.7, 5.0], [9.91, 8.52, 0.5], [3.65, 1.42, 5.37]]}}, "density": {"method": "The volume that VASP's r²SCAN+rVV10 gave after the learned potential's quench.", "known_error": "It was 4% from the measured density (root mean square) in 45 oxide glasses and dense films.", "g_per_cm3": 6.09}, "thermal_conductivity": {"method": "Calculated by the harmonic theory of Allen and Feldman, in r²SCAN+rVV10 without spin, by our plane-wave PAW DFT code. That relaxed the cell's atoms again at its volume, to 0.003 eV/Å, and found its force constants by perturbation theory, at 500 eV and Γ. They were interpolated to 4×4×4 wavevectors, with the long-ranged forces of the Born charges. A mode's diffusivity sums its couplings to the others by the heat flux, and we gave that sum's delta function a Gaussian's standard deviation of 1 meV, which is four spacings of the lower half of the modes. The modes have Bose–Einstein statistics, and the structure is frozen at every temperature. Anharmonicity, the long free paths of sound waves, any electrons' heat and a film's interfaces are left out.", "known_error": "It usually reads low, and it failed its check on films. For about 55 bulk oxide glasses at room temperature, it gave a median 0.8 of the measured value, and 0.65 to 1.1 for eight in ten. About a quarter of those were measured as diffusivities, which we multiplied by our own heat capacities. For 19 oxide and nitride films the median was 0.8 too, but that range was 0.5 to 1.6, and it predicted the changes between one laboratory's films no better than assuming none. In–Zn and In–Ga–Zn oxides read 0.45 to 0.75, and no oxide of Hf or Zr could be checked. Other temperatures are nearly unchecked, and the cold values can be much lower still, as Si₃N₄'s was at 100 K.", "at_300_k_w_per_m_k": 0.869, "along_x_y_and_z_at_300_k_w_per_m_k": [0.868, 0.846, 0.894], "by_temperature_w_per_m_k": {"100 K": 0.493, "150 K": 0.645, "200 K": 0.748, "250 K": 0.819, "300 K": 0.869, "400 K": 0.931, "500 K": 0.965, "600 K": 0.985}}, "dielectric_response": {"method": "Perturbation theory in r²SCAN+rVV10 by our DFT code, on a shifted 2×2×2 mesh, with the ions' part from the harmonic modes at Γ. One soft mode can dominate that part in a cell.", "known_error": "These weren't themselves checked against measurements. In 356 oxide cells both constants were a median 2% above those of a method in VASP, whose static constant erred by about 25% against measured oxides. That one was 1.6 to 1.8 times too high for five of nine films with much La or Zr, and only 0.4 to 0.6 of the four highest measured constants, those of Nb₂O₅, SrTa₂O₆, LaLuO₃ and a bismuth borate.", "electronic_dielectric_constant": 4.19, "static_dielectric_constant": 14.3, "mean_born_charges_e": {"Ga": 3.02, "O": -2.06, "Sn": 4.02, "Zn": 2.18}}, "run_times": ["r²SCAN+rVV10 relaxation, perturbation theory with a field and Allen–Feldman sums in our DFT code (100 atoms): 709 s on 16 vCPUs (AMD EPYC)."]}